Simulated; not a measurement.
{"formula": "Pd16B3", "space_group": "C2/c", "property": "Bader charges", "method": {"name": "r²SCAN, with Bader's analysis of the density", "program": "our DFT code", "known_error": "In our tests on over 100 crystals, our DFT code's and VASP's mean charges of an element differed by 0.01 e in the median, and by about 0.3 e at most, in perchlorates, where our DFT code's match a calculation with all the electrons."}, "notes": ["Sites are numbered by element in the order of the structure's list, and are given only where an element's atoms differ by 0.05 e or more.", "A Bader charge is not an oxidation state: in a salt it's usually smaller, and in an alloy it also counts how the atoms share the space.", "Our own script averages the atoms' charges, and gives any maximum of the density on a bond between two like atoms of a non-metal or metalloid to those atoms.", "Electrons between the atoms, as in an electride, count as an atom's unless the density has a maximum there."], "values": {"mean_charges_e": {"Pd": -0.09, "B": 0.46}, "charges_of_unlike_sites_e": {"Pd1": -0.07, "Pd2": -0.08, "Pd3": -0.11, "Pd4": -0.1, "Pd5": -0.09, "Pd6": -0.08, "Pd7": -0.05, "Pd8": -0.11, "Pd9": -0.09}, "mean_basin_volumes_Å3": {"Pd": 15.5, "B": 5.4}}, "structure": {"cell": {"a": 16.203, "b": 8.108, "c": 9.009, "beta": 116.76}, "sites": [["Pd", "4e", 0, 0.1209, 0.25], ["Pd", "4e", 0, 0.6295, 0.25], ["Pd", "8f", 0.0583, 0.125, -0.0001], ["Pd", "8f", 0.0642, 0.3757, 0.5067], ["Pd", "8f", 0.1234, 0.1243, 0.7448], ["Pd", "8f", 0.1271, 0.3743, 0.2499], ["Pd", "8f", 0.1861, 0.3776, 0.9992], ["Pd", "8f", 0.1872, 0.1339, 0.5001], ["Pd", "8f", 0.2491, 0.376, 0.745], ["B", "4e", 0, 0.3751, 0.25], ["B", "8f", 0.1834, 0.1167, 0.9995]], "relaxed_in": "r²SCAN", "starting_structure": "a calculated one from the Materials Project"}, "ground_state": {"method": "r²SCAN", "program": "our DFT code", "energy_above_hull_meV_per_atom": 0, "magnetic_order": "none"}, "run_times": {"this_property": ["Our DFT code, r²SCAN single point with Bader charges (38 atoms, 180 k-points): 2.8 min on 16 vCPUs (Intel Xeon)."]}}